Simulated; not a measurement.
{"formula": "AgAu5Al4", "space_group": "Immm", "property": "electric field gradients and quadrupole couplings", "method": {"name": "r²SCAN", "program": "dft", "known_error": "These runs use's own PAW data, which differ from the ground state's."}, "notes": ["The gradients are for atoms at rest. Vzz is the tensor's principal value of largest size. A coupling is the size of eQVzz/h, for the isotope's tabulated quadrupole moment Q (Stone, IAEA, INDC(NDS)-0833, 2021). A site's number counts its element's sites in the structure's order.", "Spin–orbit coupling is left out, which can move the gradients at and beside Au. In our tests it moved some heavy elements' by next to nothing, and Bi's in Bi₂Se₃ by over half."], "caution": "Some of these results are doubtful; see the notes after them.", "structure": {"cell": {"a": 2.865, "b": 10.337, "c": 11.862}, "sites": [["Ag", "2a", 0, 0, 0], ["Au", "2c", 0.5, 0.5, 0], ["Au", "8l", 0, 0.3266, 0.338], ["Al", "4g", 0, 0.2852, 0], ["Al", "4i", 0, 0, 0.2765]], "relaxed_in": "r²SCAN", "starting_structure": "a calculated one from the Alexandria database"}, "values": {"sites": {"Ag": {"Vzz_1e21_V_per_m2": 0.97, "asymmetry": 0.48}, "Au1": {"Vzz_1e21_V_per_m2": 7.65, "asymmetry": 0.46, "Vzz_axis": "along c (towards a neighbouring Al)", "isotope": "197Au", "quadrupole_coupling_size_MHz": 101, "highest_NQR_line_MHz": 52.4}, "Au2": {"Vzz_1e21_V_per_m2": -16.4, "asymmetry": 0.6, "Vzz_axis": "along a (towards a neighbouring Au)", "isotope": "197Au", "quadrupole_coupling_size_MHz": 217, "highest_NQR_line_MHz": 115}, "Al1": {"Vzz_1e21_V_per_m2": -0.61, "asymmetry": 0.51, "isotope": "27Al", "quadrupole_coupling_size_MHz": 2.16, "highest_NQR_line_MHz": 0.62}, "Al2": {"Vzz_1e21_V_per_m2": -1.19, "asymmetry": 0.26, "isotope": "27Al", "quadrupole_coupling_size_MHz": 4.22, "highest_NQR_line_MHz": 1.25}}}, "ground_state": {"method": "r²SCAN", "program": "dft", "energy_above_hull_meV_per_atom": 111, "magnetic_order": "none"}, "notes_on_the_results": {"notes": ["By Löwdin's projections in the DFT code, Au1's d orbitals hold 9.58 electrons, and dxy + dx²−y² − (dxz + dyz)/2 − dz² is +0.01, with z along the axis of Vzz; Au2's d orbitals hold 9.66 electrons, and dxy + dx²−y² − (dxz + dyz)/2 − dz² is +0.02, with z along the axis of Vzz. These counts move charge from anions to cations, so they compare only between sites with like neighbours, and to about 0.03 electron. A positive imbalance makes Vzz more positive, but uneven p orbitals, which aren't counted, often outweigh it.", "The gradient at Au1 and Au2 is less sure than the known error says. Those of linear gold(I) were 11 to 38% too small, and those of square-planar gold(III) up to 1.9 mm/s off, most of all where the measured one is near zero.", "At Ag, Al1 and Al2, a coarser mesh of k-points may change the gradient by up to a quarter, or by 0.04 × 10²¹ V/m² where it is small."]}, "run_times": {"this_property": ["r²SCAN single point with electric field gradients (10 atoms, 2,592 k-points): 84 s on 4 vCPUs (Intel Xeon).", "r²SCAN single point with electric field gradients on a coarser k-mesh as a check (10 atoms, 1,080 k-points): 76 s on 4 vCPUs (Intel Xeon).", "r²SCAN single point (10 atoms, 576 k-points): 39 s on 4 vCPUs (Intel Xeon).", "Together these used 13 vCPU-minutes."]}}